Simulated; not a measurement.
{"formula": "Rb2NaAsBr6", "space_group": "P2_1/c", "property": "refractive index and optical absorption", "method": {"name": "r²SCAN+rVV10 by independent particles, moved to HSE06's gap, without excitons, local fields, phonons or spin–orbit coupling", "program": "dft", "known_error": "In our tests on 54 crystals with direct gaps over 1.2 eV, it missed the refractive index measured below the gap by 3% on average, while Abbe numbers were about a quarter too high, and absorption near the edge was often only half the measured."}, "notes": ["The onsets share the error of HSE06's gap. In our tests on 150 semiconductors to which it gave 1 to 4 eV, HSE06 missed the measured gap by 0.3 eV on average, and was up to about 1 eV too narrow in ionic ones.", "Coordinates of k are in the reciprocal axes of the conventional cell.", "The remaining notes are on the crystal's structure and ground state.", "The gap of a halide in r²SCAN+rVV10 is typically 25 to 35% too narrow, by our tests."], "caution": "Some of these results are doubtful; see the notes after them.", "values": {"refractive_index_at_long_wavelengths": 2.03, "electronic_permittivity": 4.1, "refractive_index_at_589_nm": 2.14, "birefringence_at_long_wavelengths": 0.005, "birefringence_at_589_nm": 0.005, "abbe_number": 12, "onset_of_direct_absorption_at_1_per_μm_eV": 3.64, "onset_above_band_gap_eV": 0.21, "onset_of_direct_absorption_at_10_per_μm_eV": 3.72, "direct_absorption_at_589_nm_per_μm": 0, "efficiency_of_an_ideal_solar_cell_0.5_μm_thick_by_direct_absorption_percent": 0.7}, "structure": {"cell": {"a": 7.546, "b": 7.737, "c": 13.296, "beta": 124.8}, "sites": [["Rb", "4e", 0.2687, 0.0597, 0.7505], ["Na", "2a", 0, 0, 0], ["As", "2d", 0.5, 0, 0.5], ["Br", "4e", 0.1976, -0.0013, 0.2611], ["Br", "4e", 0.2465, 0.6921, 0.0336], ["Br", "4e", 0.3381, 0.2144, 0.0285]], "relaxed_in": "r²SCAN+rVV10", "starting_structure": "a calculated one from the Alexandria database"}, "ground_state": {"method": "r²SCAN+rVV10", "program": "dft", "energy_above_hull_meV_per_atom": 28, "magnetic_order": "none"}, "notes_on_the_results": {"notes": ["Every transition is moved up by 0.50 eV, which makes the least direct gap 3.64 eV, as in HSE06. The band gap in HSE06 is 3.44 eV, and without phonons nothing is absorbed between the two.", "The transition across r²SCAN+rVV10's least direct gap, at the zone-boundary point k = (0.5, 0, −1), is allowed: its Kane energy 2|p|²/m is 1.57 eV, as a mean over polarisations. Several states lie at each end, and the Kane energy is summed over those at one end.", "Up to 11 eV, the mean ε₂, smoothed by 0.1 eV, has peaks of 8.2 at 4.3 eV, 6.6 at 5.4 eV and 4.9 at 8.8 eV.", "Spin–orbit coupling, which is left out, narrows the band gap by 0.07 eV, and may move the onsets by as much."]}, "run_times": {"this_property": ["HSE06 single point with band energies (20 atoms, 18 k-points, bands at 6 k-points): 30 s on 32 vCPUs (Intel Xeon).", "r²SCAN+rVV10 single point with independent-particle optics (20 atoms, 36 k-points, 195 bands, k·p interpolation between the k-points): 52 s on 16 vCPUs (Intel Xeon).", "r²SCAN+rVV10 single point with independent-particle optics (20 atoms, 36 k-points, 1 k-point for the optics, 46 empty bands): 19 s on 16 vCPUs (Intel Xeon).", "Together these used 35 vCPU-minutes."]}}